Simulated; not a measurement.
{"formula": "Mg2ZnSb2", "space_group": "P3m1", "property": "surface energy and band edges", "of": {"face": "(1 0 -1 1)", "terminations": ["Zn, with Sb at 0.66 Å beneath it as cut", "Mg, with Sb at 0.62 Å beneath it as cut"]}, "method": {"name": "r²SCAN on a slab, with HSE06 for the band edges that are marked so", "program": "dft", "known_error": "We haven't tested such a face's values against measurement."}, "notes": ["The surface stress is rough: in our test on one face of a metal, it went from 0.8 to 1.9 N/m with the mesh and the thickness.", "The cut breaks 8.2 Mg–Sb (2.78 to 3.12 Å) and 2.7 Zn–Sb (2.76 Å) bonds per nm², besides 2.7 Mg–Zn (3.13 Å) contacts, for the two new faces together.", "The slab's two sides differ, so its energy and stress are their means, and any pair of numbers is in the order of the terminations.", "The slab is bare and stoichiometric. A learned potential (PET-OMat) chose its cut and starting positions, from which r²SCAN relaxed it, with its middle held. A reconstruction may have been missed.", "The remaining notes are on the crystal's structure and ground state.", "With spin–orbit coupling a gap in r²SCAN is usually too narrow, so it needn't be nearer the real one than the gap without."], "caution": "Some of these results are doubtful; see the notes after them.", "values": {"mean_surface_energy_J_per_m2": 0.36, "ionisation_energy_eV": null, "electron_affinity_eV": null, "mean_tensile_surface_stress_averaged_over_directions_N_per_m": 0.6, "outer_atoms_move_out_from_slab_middle_A": [{"Zn": -0.51}, {"Mg": -0.28}]}, "structure": {"cell": {"a": 4.437, "c": 7.246}, "sites": [["Mg", "1a", 0, 0, 0], ["Mg", "1b", "1/3", "2/3", 0.3668], ["Zn", "1c", "2/3", "1/3", 0.7526], ["Sb", "1a", 0, 0, 0.6124], ["Sb", "1c", "2/3", "1/3", 0.1493]], "relaxed_in": "r²SCAN", "starting_structure": "a calculated one from the Materials Project", "slab": {"atoms": 35, "thickness_A": 23.8, "surface_cell": {"a": 4.44, "b": 8.5, "gamma": 74.9}}}, "ground_state": {"method": "r²SCAN", "program": "dft", "energy_above_hull_meV_per_atom": 19, "magnetic_order": "none"}, "notes_on_the_results": {"notes": ["Once relaxed, the slab seems to have an electric field inside, which tilts its levels from one face to the other. So its levels are unreliable, and aren't given as values.", "The slab has next to no gap, because its faces have states of their own or charge passes between them. Moments or a larger reconstruction could open a gap and lower the energy.", "The values leave out spin–orbit coupling, which takes the crystal's gap from 0.17 to 0.00 eV, and can move both band edges. If it inverts the bands, the real face may have states that cross the gap.", "The remaining notes are on the crystal's structure and ground state.", "Learned potentials relaxed some other structures of this formula and put them higher, and DFT didn't calculate them, so one may still be lower.", "In r²SCAN, a gap as narrow as this crystal's is often half the real one, or less."]}, "run_times": {"this_property": ["The learned potential PET-OMat, first guess at the structure, which DFT may not use (5 atoms): 9 s on 4 vCPUs (Intel Xeon).", "The learned potential PET-OMat, screening and relaxations of candidate slabs, 3 runs (at most 128 atoms): from 41 s (1 face) to 4.7 min (12 faces) on 16 vCPUs (AMD EPYC), summing to 6.3 min.", "r²SCAN single point, 15 runs: from 12 s (15 atoms, 169 k-points, cell with vacuum) to 1.9 min (35 atoms, 91 k-points, cell with vacuum) on 16 vCPUs (AMD EPYC), summing to 11 min.", "r²SCAN single point, 10 runs: from 8 s (5 atoms, 245 k-points) to 3.0 min (5 atoms, 1,820 k-points) on 4 vCPUs, summing to 7.4 min.", "r²SCAN relaxation in a fixed cell, 7 runs (cell with vacuum): from 22 s (20 atoms, 15 k-points, 6 steps) to 1.9 min (35 atoms, 45 k-points, 6 steps) on 16 vCPUs (AMD EPYC), summing to 5.4 min.", "r²SCAN single point with band energies, 2 runs (28 k-points, cell with vacuum): 54 s (30 atoms, bands at 26 k-points) and 60 s (35 atoms, bands at 35 k-points) on 16 vCPUs (AMD EPYC).", "r²SCAN single point with band energies, 2 runs (5 atoms, bands at 1 k-point): 7 s (144 k-points) and 7 s (196 k-points) on 4 vCPUs (AMD EPYC).", "HSE06 single point with band energies (5 atoms, 144 k-points, bands at 2 k-points): 23 s on 16 vCPUs (AMD EPYC).", "HSE06 single point, 3 runs (cell with vacuum): from 48 s (20 atoms, 12 k-points) to 91 s (25 atoms, 15 k-points) on 16 vCPUs (AMD EPYC), summing to 3.6 min.", "Together these used 8.2 vCPU-hours.", "These runs were for 4 cuts of its faces together."]}}